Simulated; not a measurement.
{"formula": "Nb3Cl7", "space_group": "Cmce", "property": "refractive index and optical absorption", "method": {"name": "r²SCAN by independent particles, moved to HSE06's gap, without excitons, local fields, phonons or spin–orbit coupling", "program": "dft", "known_error": "In our tests on 54 crystals with direct gaps over 1.2 eV, it missed the refractive index measured below the gap by 3% on average, while Abbe numbers were about a quarter too high, and absorption near the edge was often only half the measured."}, "notes": ["The onsets share the error of HSE06's gap. We have no test on such crystals, and in our tests on other compounds of early transition metals HSE06 was usually wider than the measured gap, mostly an edge of absorption, by 0.4 to 1.0 eV."], "caution": "Some of these results are doubtful; see the notes after them.", "values": {"refractive_index_at_long_wavelengths": 2.73, "electronic_permittivity": 7.45, "refractive_index_at_589_nm": 2.09, "refractive_index_at_589_nm_by_polarisation": {"along a": 2.08, "along b": 2.0, "along c": 2.18}, "birefringence_at_long_wavelengths": 0.09, "birefringence_at_589_nm": 0.188, "abbe_number": null, "onset_of_direct_absorption_at_1_per_μm_eV": 1.46, "onset_above_band_gap_eV": 0.01, "onset_of_direct_absorption_at_10_per_μm_eV": 1.46, "direct_absorption_at_589_nm_per_μm": 0.21, "efficiency_of_an_ideal_solar_cell_0.5_μm_thick_by_direct_absorption_percent": 24.3}, "structure": {"cell": {"a": 13.593, "b": 12.581, "c": 11.112}, "sites": [["Nb", "8f", 0, 0.1346, 0.0962], ["Nb", "16g", 0.1087, 0.0619, 0.8881], ["Cl", "8d", 0.2519, 0, 0], ["Cl", "8e", 0.25, 0.3578, 0.25], ["Cl", "8f", 0, 0.1479, 0.7338], ["Cl", "16g", 0.1239, 0.0919, 0.2469], ["Cl", "16g", 0.1246, 0.2362, 0.9877]], "relaxed_in": "r²SCAN", "starting_structure": "a measured one from the Crystallography Open Database"}, "ground_state": {"method": "r²SCAN", "program": "dft", "energy_above_hull_meV_per_atom": 0, "magnetic_order": "none"}, "notes_on_the_results": {"notes": ["Every transition is moved up by 0.38 eV, which makes the least direct gap 1.46 eV, as in HSE06. That is also its band gap, to within 0.02 eV.", "The transition across r²SCAN's least direct gap, at Γ, is weak: its Kane energy 2|p|²/m is 0.22 eV, as a mean over polarisations (0.00 along a, 0.27 along b and 0.38 along c). That is summed over the 2 transitions within about 0.03 eV of the lowest. The first transition at that point whose mean Kane energy is 1 eV or more lies 1.72 eV higher. But absorption is strong just above that gap, so the transition across the least direct gap doesn't describe the edge.", "The polarisations' onsets lie close together: their spread, from where one reaches 1 per μm to where all do, is 0.02 eV.", "Up to 8 eV, the mean ε₂, smoothed by 0.1 eV, has peaks of 10 at 1.6 eV, 10 at 3.3 eV, 12 at 4.9 eV and 4.4 at 6.4 eV.", "Light of 589 nm lies above the direct gap, so the index there is the real part of a complex one, which we haven't tested and which can change fast with the wavelength. The mean index rises by 1.8890 from 656 to 486 nm, for an Abbe number of 0.6, which doesn't count, since the crystal absorbs at or near those wavelengths.", "Sunlight (AM1.5G) offers 30.8 mA/cm² above the band gap of 1.45 eV, of which a film 500 nm thick on a mirror, with no reflection at its front, absorbs 23.0. With only the radiative loss of a perfect absorber with that gap, a film's efficiency would be 24.3%.", "The remaining notes are on the crystal's structure and ground state.", "At its size, the gap in r²SCAN is typically 20 to 40% too narrow, by our tests, and can be under half the real one."]}, "run_times": {"this_property": ["HSE06 single point with band energies (40 atoms, 8 k-points, bands at 5 k-points): 51 s on 32 vCPUs (AMD EPYC).", "r²SCAN single point with independent-particle optics (40 atoms, 3×3×3 k-mesh, 410 bands, k·p interpolation between the k-points): 77 s on 16 vCPUs (AMD EPYC).", "r²SCAN single point with independent-particle optics (40 atoms, 3×3×3 k-mesh, 1 k-point for the optics, 118 empty bands): 35 s on 16 vCPUs (AMD EPYC).", "Together these used 57 vCPU-minutes."]}}